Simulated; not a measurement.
{"formula": "BiCoPa2O8", "space_group": "I-4", "property": "magnetic ordering temperature, exchange couplings and magnons", "method": {"name": "r²SCAN+U (U = 2.3 eV on Co) fit to collinear orders' energies, with a classical Monte Carlo", "program": "The DFT code and UppASD 6.0.2", "known_error": "On oxides and fluorides with a U it was mostly too low, and came within a quarter of the measured ordering temperature for 7 of 9 in our first test but only 1 of 11 in a second, where it gave 0.1 to 2 times the measured one, and it was far too high for a ferromagnetic iodide."}, "notes": ["The couplings are from the energies of collinear orders, with the relaxed crystal held. 6 runs were made, in cells of up to 24 atoms. The k-meshes have 32 to 36 points.", "They are fitted to E = −Σ J e·e over pairs of unit vectors, so a positive J favours parallel spins. There are 3 couplings, out to 7.6 Å, which take in those of longer bonds. They have as many terms as there are energies, so nothing tests the fit.", "The Curie–Weiss temperature is much rougher than an ordering temperature, and can have the wrong sign where couplings compete.", "A coupling's neighbours are the number of such pairs that an atom of its first site has, on average.", "With the same couplings, quantum spins S would have mean-field and Curie–Weiss temperatures (S + 1)/S times as large as these classical ones.", "With a U the couplings and magnons may still be too strong. Classical spins order too low, which can hide that in the temperature.", "The values leave out spin–orbit coupling.", "The remaining notes are on the crystal's structure and ground state.", "Few compounds of Pa have been made, so a missing competing phase is likelier than usual.", "In our tests on oxides, the gap in r²SCAN with a U missed measured ones by 0.5 eV on average, and was about as often too wide as too narrow.", "r²SCAN+U can choose the wrong magnetic order, or give one to a crystal that really has none."], "caution": "Some of these results are doubtful; see the notes after them.", "values": {"neel_temperature_K": 1.2, "mean_field_temperature_K": 2.7, "curie_weiss_temperature_K": -1.8, "model_keeps_the_order": true, "magnon_bandwidth_meV": 0.41, "fastest_magnon_speed_km_per_s": 0.2, "mean_spins_with_what_they_induce_μB": {"Co": 4.0}, "chief_couplings": [{"pair": "Co–Co", "distance_Å": 5.37, "neighbours": 4, "spins": "opposed", "J_meV": -0.18}, {"pair": "Co–Co", "distance_Å": 6.64, "neighbours": 8, "spins": "half opposed", "J_meV": 0.03}, {"pair": "Co–Co", "distance_Å": 7.59, "neighbours": 4, "spins": "parallel", "J_meV": 0.0}]}, "structure": {"cell": {"a": 5.366, "c": 10.889}, "sites": [["Bi", "2a", 0, 0, 0], ["Co", "2c", 0, 0.5, 0.25], ["Pa", "2b", 0, 0, 0.5], ["Pa", "2d", 0, 0.5, 0.75], ["O", "8g", 0.1893, 0.292, 0.599], ["O", "8g", 0.2037, 0.2702, 0.3416]], "relaxed_in": "r²SCAN+U (U = 2.3 eV on Co)", "starting_structure": "a calculated one from the Alexandria database"}, "ground_state": {"method": "r²SCAN+U", "program": "dft", "energy_above_hull_meV_per_atom": 98, "magnetic_order": "antiferromagnetic"}, "notes_on_the_results": {"notes": ["All of one atom's couplings add up to: Co +0.71 meV. In such a sum each counts as positive where it favours this order. In the model, parallel spins lie 0.59 meV per spin above this order, with the structure held.", "In the model this order is stable against every small turn, so no spiral, canting or other order lies lower.", "In one direction its order has next to no stiffness, since its layers or chains are hardly coupled or since couplings cancel, and a lone layer or chain of such spins never quite orders. So the Monte Carlo's figure is only an estimate: the temperature at which the order spreads across the finite sample that was simulated, or across one of its layers. Whether and where the real crystal orders would depend on its anisotropy and on quantum fluctuations, which are left out.", "The magnons are from linear spin-wave theory without anisotropy. The long waves' speed in the slowest direction couldn't be settled."]}, "run_times": {"this_property": ["r²SCAN+U single point, 4 runs (24 atoms, spin-polarised): from 28 s (36 k-points) to 91 s (32 k-points) on 16 vCPUs (Intel Xeon), summing to 4.0 min.", "r²SCAN+U single point, 2 runs (24 atoms, 36 k-points, spin-polarised): 87 s to 2.2 min each on 4 vCPUs (Intel Xeon).", "UppASD, classical Heisenberg Monte Carlo temperature scan with the model's ground state and spin waves (2 spins and 16 couplings per cell, supercells of some thousands of spins): 20 s on 16 vCPUs (Intel Xeon).", "Together these used 84 vCPU-minutes."]}}